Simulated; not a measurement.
{"formula": "K3Ce2NpSe6", "space_group": "C2/m", "property": "relaxed structure and formation energy", "method": {"name": "r²SCAN+rVV10", "program": "dft", "known_error": "On compounds of Pa to Cm in our tests, with or without rVV10, it missed over 50 measured formation enthalpies by 0.07 to 0.08 eV per atom and 147 volumes by 2.2% on average."}, "notes": ["A learned potential took the relaxation's first steps, and DFT finished it. No distortion of lower symmetry was looked for, except any that an order of spins or orbitals brings, so the crystal may be unstable against one.", "The values with spin–orbit coupling rest on a further run, with no atom moved and the spins started along c. All the others leave it out. With Pa to Cm we haven't tested the coupling's effect on the formation energy against measurement, and it can differ much between functionals and between programs.", "The hull is built from a list of measured and predicted phases of these elements, in the same method. Most of those were relaxed by a learned potential and then loosely by DFT, which in a few left the potential's cell as it was.", "In our tests the cohesive energies of Th to Cm missed by up to 1 eV per atom.", "A label such as K1 counts that element's sites, in the structure's order.", "The formation energy is relative to bcc K, fcc Ce, α-Np and trigonal Se.", "Our list of phases has no other structure of this formula, so none was compared.", "r²SCAN leaves the 4f electron of trivalent Ce at the Fermi level, which can make an insulator a metal. A partly filled 4f shell has several states in r²SCAN, and a calculation can end in one that is up to 0.1 eV per atom above the lowest.", "A partly filled 5f shell has several states in r²SCAN, and a calculation can end in one that is up to 0.1 eV per atom above the lowest, with another gap and another ranking of the magnetic orders.", "The moments on neptunium are the spins alone, without the orbital moment, which opposes the spin and is usually as large or larger. The real moments on neptunium, and their order, may be quite different, or they may vanish.", "Neptunium has no stable isotope, so this crystal is radioactive.", "r²SCAN+rVV10 can choose the wrong magnetic order, or give one to a crystal that really has none.", "The moment on Ce is the spin alone, without the orbital moment, which opposes the spin and is usually larger."], "caution": "Some of these results are doubtful; see the notes after them.", "structure": {"cell": {"a": 7.533, "b": 13.048, "c": 7.938, "beta": 108.44}, "sites": [["K", "2a", 0, 0, 0], ["K", "4g", 0, 0.3326, 0], ["Ce", "4h", 0, 0.1666, 0.5], ["Np", "2d", 0, 0.5, 0.5], ["Se", "4i", 0.2408, 0, 0.7131], ["Se", "8j", 0.2361, 0.3348, 0.713]], "relaxed_in": "r²SCAN+rVV10", "before_relaxation": {"source": "a calculated one from the Alexandria database", "space_group": "C2/m", "cell": {"a": 7.522, "b": 13.028, "c": 8.071, "beta": 108.1}, "sites": [["K", "2a", 0, 0, 0], ["K", "4g", 0, 0.3327, 0], ["Ce", "4h", 0, 0.1666, 0.5], ["Np", "2d", 0, 0.5, 0.5], ["Se", "4i", 0.2394, 0, 0.7084], ["Se", "8j", 0.2345, 0.3349, 0.7083]]}}, "values": {"formation_energy_eV_per_atom": -1.956, "energy_above_hull_meV_per_atom": 0, "cohesive_energy_eV_per_atom": 4.67, "band_gap_eV": 0.85, "gap_is_direct": false, "least_direct_gap_eV": 0.87, "density_g_per_cm3": 4.97, "volume_Å3_per_atom": 30.84, "magnetic_order": "ferromagnetic", "kind_of_order_is_decided_in_this_method": false, "net_moment_μB_per_formula_unit": 6.0, "formation_energy_with_spin_orbit_eV_per_atom": -1.937, "band_gap_with_spin_orbit_eV": 0.79, "dimensions_of_bonding": 3, "is_polar": false, "nearest_neighbours_Å": {"Np–Se": 2.96, "Ce–Se": 2.99, "K–Se": 3.3}, "neighbours": {"K1": "6 Se (4 at 3.30 and 2 at 3.33 Å) [KSe₆ octahedron, angles 81 to 99°]", "K2": "6 Se (2 at 3.30, 2 at 3.31 and 2 at 3.32 Å) [KSe₆ octahedron, angles 81 to 98°]", "Ce": "6 Se at 2.99 Å [CeSe₆ octahedron, angles 86 to 94°]", "Np": "6 Se at 2.96 Å [NpSe₆ octahedron, angles 87 to 93°]", "Se1": "1 Np at 2.96 Å, 2 Ce at 2.99 Å and 3 K (2 at 3.31 and 1 at 3.33 Å)", "Se2": "1 Np at 2.96 Å, 2 Ce at 2.99 Å and 3 K (2 at 3.30 and 1 at 3.32 Å)"}, "lowest_mixture_of_other_formulas": [{"formula": "KCeSe2", "space_group": "R-3m", "share_of_atoms": 0.667, "formation_energy_eV_per_atom": -2.028, "structure_is_by_analogy": true}, {"formula": "KNpSe2", "space_group": "R-3m", "share_of_atoms": 0.333, "formation_energy_eV_per_atom": -1.807, "structure_is_from": "Alexandria"}], "energy_above_that_mixture_meV_per_atom": -2}, "notes_on_the_results": {"notes": ["Through its 6 Se, Ce shares edges with 3 Ce and 3 Np. Through its 6 Se, Np shares edges with 6 Ce. That count leaves out K.", "The magnetic order is undecided, since the lowest states are too close to rank with confidence.", "The gap depends on the order: in r²SCAN+rVV10 and on the same k-points, another state, with opposed spins and no net moment, has a gap that is 0.05 eV wider.", "The band gap is indirect, from the zone-boundary point k = (0, 0, 0.5) to the zone-boundary point k = (0, 1, 0). Both edges of the gap belong to the majority spin. The least direct gap within one spin lies at the zone-boundary point k = (0, 1, 0). r²SCAN puts the filled 5f levels of neptunium too high and the empty ones too low, so the real gap may be much wider than r²SCAN's. Here k is in the reciprocal axes of the conventional cell."]}, "run_times": {"relaxation_and_ground_state": ["The learned potential PET-OMat, first guess at the structure, which DFT may not use (12 atoms): 8 s on 4 vCPUs (AMD EPYC).", "r²SCAN+rVV10 single point (12 atoms, 3×3×3 k-mesh, spin-polarised): 5.6 min on 4 vCPUs (Intel Xeon).", "r²SCAN+rVV10 single point, 17 runs (spin-polarised): from 44 s (12 atoms, 4×4×4 k-mesh, light settings) to 45 min (48 atoms, 16 k-points, light settings) on 16 vCPUs, summing to 1.7 h.", "r²SCAN+rVV10 relaxation (12 atoms, 60 k-points, spin-polarised, 6 steps): 4.3 min on 16 vCPUs (Intel Xeon).", "r²SCAN+rVV10 single point with band energies, 3 runs (12 atoms, spin-polarised): from 96 s (36 k-points, bands at 12 k-points) to 2.2 min (108 k-points, bands at 23 k-points) on 16 vCPUs (Intel Xeon), summing to 5.7 min.", "r²SCAN+rVV10+SOC single point with band energies (12 atoms, 36 k-points, bands at 12 k-points): 10 min on 16 vCPUs (Intel Xeon).", "Together these used 32 vCPU-hours."]}}